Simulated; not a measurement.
{"formula": "Ba2MgPd4Sb3", "space_group": "P-4m2", "property": "optical response and colour of a metal", "method": {"name": "r²SCAN", "program": "dft", "known_error": "In our tests on 21 metals, its reflectance near 633 nm missed the measured one by 4 percentage points in the median, but by 19 to 28 in copper, TiN and AuAl₂, and in an earlier test by 38 in VN."}, "notes": ["The spectrum is that of independent particles, without local fields or spin–orbit coupling. The free electrons' damping isn't calculated, but taken as 0.1 eV. The transitions between bands are smeared by 0.1 eV, and their lifetimes, which would smooth peaks and dips, are left out.", "A reflectance is a flat surface's at normal incidence, and the colour is that of its mirror reflection in daylight. They and ε are means over polarisations. The film is free-standing and has that mean ε, and the sunlight is AM1.5G. The sphere is far smaller than the wavelength, and a value for a range is a mean over photon energy. The dip is the lowest clear local minimum from 390 to 750 nm, and its place is only rough.", "The lowest plasmon is taken as the first energy at which ε₁ rises through zero with an ε₂ under 2, or under 5 if that zero is sharp. The strongest peak of energy loss can lie far higher. Over 8 eV ε₁ often grazes zero, so the plasmon can be many eV wide, and another zero could have counted. Its energy hasn't been tested against measurement."], "values": {"unscreened_plasma_energy_of_free_electrons_eV": 3.69, "least_unscreened_plasma_energy_over_polarisations_eV": 2.3, "polarisation_of_plasmon_and_onset": "across c", "lowest_plasmon_eV": 11.87, "interband_onset_eV": null, "reflectance_percent": {"450 nm": 34, "550 nm": 47, "633 nm": 53, "650 nm": 54}, "permittivity_at_633_nm": {"ε1": -3.8, "ε2": 9.4}, "dip_in_reflectance": {"wavelength_nm": 490, "reflectance_percent": 31}, "interband_ε2": {"0.5 eV": 53, "0.75 eV": 26, "1 eV": 19, "1.25 eV": 17, "1.5 eV": 18, "2 eV": 8.6, "3 eV": 7.5, "5 eV": 5.9}, "plasmonic_quality_−ε1/ε2_at_633_nm": 0.4, "colour_CIELAB": {"L*": 73, "a*": 5, "b*": 15, "C*": 16}, "sunlight_absorbed_by_an_opaque_piece_percent": 47, "daylight_through_a_10_nm_film_percent": 49, "width_of_hyperbolic_range_eV": 0.0, "absorption_of_a_small_sphere_in_water_um2_per_um3": {"400 to 700 nm": 25, "700 to 1350 nm": 8.3}, "mean_interband_ε2_from_800_to_2500_nm": 24}, "structure": {"cell": {"a": 4.705, "c": 10.85}, "sites": [["Ba", "2g", 0, 0.5, 0.2576], ["Mg", "1a", 0, 0, 0], ["Pd", "1c", 0.5, 0.5, 0.5], ["Pd", "1d", 0, 0, 0.5], ["Pd", "2g", 0, 0.5, 0.8758], ["Sb", "1b", 0.5, 0.5, 0], ["Sb", "2g", 0, 0.5, 0.6248]], "relaxed_in": "r²SCAN", "starting_structure": "a calculated one from the Alexandria database"}, "ground_state": {"method": "r²SCAN", "program": "dft", "energy_above_hull_meV_per_atom": 19, "magnetic_order": "none"}, "notes_on_the_results": {"notes": ["The free electrons' plasma energy is 3.69 eV (4.2 across c and 2.3 along c). The plasmon is given for light polarised across c, where the crystal conducts best. That polarisation's ε₁ first rises through zero at 2.02 eV, but with an ε₂ of 9.8 that is too damped to count as a plasmon. The lowest zero that is sharp, or has little loss, is the plasmon at 11.87 eV.", "Up to 8 eV, the mean ε₂ of the transitions between bands has a local peak of 8.3 at 3.7 eV. For light polarised across c, the ε₂ of the transitions between bands is already over 1 at 0.3 eV, the lowest energy that is looked at, so no onset is given. A clear window, in which it stays under 1 just above the plasmon, is looked for only where the plasmon lies under 5 eV.", "At 633 nm, by axis, ε is −0.61 + 10i across c and −10 + 7.4i along c. Depending on the polarisation, it reflects 44% across c and 72% along c, a contrast of 28 points.", "Between 0.5 and 5 eV, a small sphere of it in water absorbs with its most prominent peak at 2.32 eV, where its cross-section for each volume is 42 μm² per μm³ and ε is −3.0 + 3.1i for the polarisation that absorbs most. By 5 eV that cross-section has risen further, to 56. The sphere's plasmon needs ε₁ near −3.5 and a small ε₂.", "From 6.42 eV to 6.99 eV, ε₁ is negative for one polarisation and positive for another, and that is the widest of several such stretches. But to count as hyperbolic it has to be larger in size than ε₂ in both, and no such range is 0.05 eV wide. Within that stretch it comes nearest at 6.93 eV, where ε is −0.34 + 5.1i across c and 0.43 + 5.6i along c."]}, "run_times": {"this_property": ["r²SCAN single point with independent-particle optics (10 atoms, 256 k-points, 128-point k-mesh for the optics, 174 bands, k·p interpolation between the k-points): 3.1 min on 4 vCPUs (AMD EPYC)."]}}